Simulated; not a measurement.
{"formula": "ZrPd8Sn2", "space_group": "C2/m", "property": "relaxed structure and formation energy", "method": {"name": "r²SCAN", "program": "dft", "known_error": "On alloys and other crystals with few anions or none in our tests, it missed measured formation enthalpies by 0.05 eV per atom and volumes by 1.5% on average. Its competing phases and elements may have used any of our builds. Put on one zero, their energies agreed within 0.13 meV per atom in nine of ten, but about one magnetic run in fifty ended in another state."}, "notes": ["A learned potential took the relaxation's first steps, and DFT finished it. No distortion of lower symmetry was looked for, except any that an order of spins or orbitals brings, so the crystal may be unstable against one.", "The values with spin–orbit coupling rest on a further run, with no atom moved. All the others leave it out.", "The hull is built from a list of measured and predicted phases of these elements, in the same method. Most of those were relaxed by a learned potential and then loosely by DFT, which in a few left the potential's cell as it was.", "In our tests the cohesive energies of 22 transition metals missed by 0.4 eV per atom on average, and a compound carries its elements' errors in proportion.", "The states at the Fermi level are averaged over about 0.1 eV.", "A label such as Pd1 counts that element's sites, in the structure's order.", "The formation energy is relative to ω-Zr (lower in r²SCAN than its usual form), fcc Pd (ferromagnetic in r²SCAN, unlike the real metal; the moments lower that metal by about 10 meV per Pd atom) and grey Sn.", "Our list of phases has no other structure of this formula, so none was compared.", "r²SCAN puts grey tin, the reference for Sn, about 0.1 eV per atom too far below white tin, the metal (against the real difference in Mehl et al., arXiv:2010.07168). So a metal's formation energy can be about 0.1 eV too high for each Sn atom, as our fit to measured intermetallics also finds, with a wide scatter. That changes its energy above the hull only where elemental Sn is a competing phase."], "structure": {"cell": {"a": 14.43, "b": 4.102, "c": 6.538, "beta": 110.81}, "sites": [["Zr", "2a", 0, 0, 0], ["Pd", "4i", 0.0963, 0, 0.4523], ["Pd", "4i", 0.1757, 0, 0.9212], ["Pd", "4i", 0.3531, 0, 0.7949], ["Pd", "4i", 0.4642, 0, 0.2652], ["Sn", "4i", 0.2915, 0, 0.3374]], "relaxed_in": "r²SCAN", "before_relaxation": {"source": "a calculated one from the Alexandria database", "space_group": "C2/m", "cell": {"a": 14.606, "b": 4.116, "c": 6.58, "beta": 110.13}, "sites": [["Zr", "2a", 0, 0, 0], ["Pd", "4i", 0.0952, 0, 0.4534], ["Pd", "4i", 0.1763, 0, 0.9215], ["Pd", "4i", 0.3547, 0, 0.7979], ["Pd", "4i", 0.4633, 0, 0.2665], ["Sn", "4i", 0.29, 0, 0.3381]]}}, "values": {"formation_energy_eV_per_atom": -0.569, "energy_above_hull_meV_per_atom": 68, "cohesive_energy_eV_per_atom": 4.66, "band_gap_eV": 0.0, "states_at_fermi_level_per_eV_per_atom": 0.42, "unenhanced_sommerfeld_coefficient_mJ_per_K2_per_mol_of_atoms": 0.99, "density_g_per_cm3": 10.83, "volume_Å3_per_atom": 16.44, "magnetic_order": "none", "formation_energy_with_spin_orbit_eV_per_atom": -0.564, "band_gap_with_spin_orbit_eV": 0.0, "states_at_fermi_level_with_spin_orbit_per_eV_per_atom": 0.42, "dimensions_of_bonding": 3, "is_polar": false, "nearest_neighbours_Å": {"Pd–Sn": 2.64, "Zr–Pd": 2.76, "Pd–Pd": 2.77}, "neighbours": {"Zr": "12 Pd at 2.76 to 2.91 Å [cuboctahedron]", "Pd1": "3 Sn (2 at 2.67 and 1 at 3.16 Å), 8 Pd at 2.77 to 3.09 Å and 1 Zr at 2.79 Å", "Pd2": "3 Sn (1 at 2.64 and 2 at 2.80 Å), 1 Zr at 2.76 Å and 8 Pd at 2.83 to 2.96 Å [cuboctahedron]", "Pd3": "7 Pd at 2.80 to 2.96 Å, 3 Sn (1 at 2.80 and 2 at 2.83 Å) and 2 Zr at 2.91 Å [cuboctahedron]", "Pd4": "1 Sn at 2.70 Å, 9 Pd at 2.77 to 3.09 Å and 2 Zr at 2.85 Å [cuboctahedron]", "Sn": "10 Pd at 2.64 to 3.16 Å"}, "shortest_distances_of_other_pairs_Å": {"Sn–Sn": 3.46, "Zr–Sn": 4.0}, "lowest_mixture_of_other_formulas": [{"formula": "ZrPd6Sn", "space_group": "P4/mmm", "share_of_atoms": 0.727, "formation_energy_eV_per_atom": -0.678, "structure_is_from": "Alexandria"}, {"formula": "Pd2Sn", "space_group": "Pnma", "share_of_atoms": 0.273, "formation_energy_eV_per_atom": -0.528, "structure_is_from": "the Materials Project"}], "energy_above_that_mixture_meV_per_atom": 68}, "notes_on_the_results": {"notes": ["No lower state came from starting with parallel spins."]}, "run_times": {"relaxation_and_ground_state": ["The learned potential PET-MAD, first guess at the structure, which DFT may not use (11 atoms): 13 s on 4 vCPUs (AMD EPYC).", "r²SCAN single point, 2 runs (11 atoms): 23 s (60 k-points, spin-polarised) and 25 s (200 k-points, light settings) on 4 vCPUs (Intel Xeon).", "r²SCAN single point, 3 runs (11 atoms): from 10 s (200 k-points, spin-polarised, light settings) to 20 s (512 k-points) on 16 vCPUs (Intel Xeon), summing to 48 s.", "r²SCAN relaxation, 2 runs (11 atoms): 28 s (512 k-points, 4 steps) and 37 s (243 k-points, 6 steps) on 16 vCPUs (Intel Xeon).", "r²SCAN single point with band energies (11 atoms, 270 k-points, bands at 366 k-points): 20 s on 16 vCPUs (Intel Xeon).", "r²SCAN single point with density of states (11 atoms, 135 k-points, 1,080-point k-mesh for the density of states): 9 s on 16 vCPUs (Intel Xeon).", "r²SCAN+SOC single point with density of states (11 atoms, 135 k-points, 1,080-point k-mesh for the density of states): 1.8 min on 16 vCPUs (AMD EPYC).", "Together these used 70 vCPU-minutes."]}}